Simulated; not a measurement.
{"formula": "Li4NiPtO6", "space_group": "C2", "property": "electric field gradients and quadrupole couplings", "method": {"name": "r²SCAN+U (U = 2.4 eV on Ni)", "program": "our DFT code", "known_error": "In our tests on 74 crystals, none a known magnet or with a U, 83 quadrupole couplings lay typically 10% from the measured ones, but small ones can be far off, and in four salts with nearly degenerate d orbitals Fe's Mössbauer splittings were mostly 1.6 to 3 times too large."}, "notes": ["The gradients are for atoms at rest. Vzz is the tensor's principal value of largest size. A coupling is the size of eQVzz/h, for the isotope's tabulated quadrupole moment Q (Stone, IAEA, INDC(NDS)-0833, 2021). A site's number counts its element's sites in the structure's order.", "Spin–orbit coupling is left out, which can move the gradients at and beside Pt. In our tests it moved some heavy elements' by next to nothing, and Bi's in Bi₂Se₃ by over half.", "The gradient at Ni is less sure than the known error says. In our repeats of gradients over 0.3 × 10²¹ V/m² that passed our other checks, our DFT code's and VASP's sizes differed by over a quarter at 17 of 48 sites of Ni and 12 of 44 of Ir, against 4% of all others.", "The remaining notes are on the crystal's structure and ground state.", "In a compound of low-spin Fe, Co or Ni without moments, the gap in r²SCAN+U can be too wide as well as too narrow."], "values": {"sites": {"Li1": {"Vzz_1e21_V_per_m2": 0.137, "asymmetry": 0.29, "Vzz_axis": "towards a neighbouring O", "isotope": "7Li", "quadrupole_coupling_size_MHz": 0.133, "highest_NQR_line_MHz": 0.067}, "Li2": {"Vzz_1e21_V_per_m2": 0.042, "asymmetry": 0.69, "Vzz_axis": "at 52° to its shortest bond (to O)", "isotope": "7Li", "quadrupole_coupling_size_MHz": 0.041, "highest_NQR_line_MHz": 0.022}, "Li3": {"Vzz_1e21_V_per_m2": -0.158, "asymmetry": 0.13, "Vzz_axis": "towards a neighbouring O", "isotope": "7Li", "quadrupole_coupling_size_MHz": 0.153, "highest_NQR_line_MHz": 0.077}, "Li4": {"Vzz_1e21_V_per_m2": -0.007, "asymmetry": 0.78, "Vzz_axis": "along b", "isotope": "7Li", "quadrupole_coupling_size_MHz": 0.0071, "highest_NQR_line_MHz": 0.0039}, "Ni": {"Vzz_1e21_V_per_m2": 0.53, "asymmetry": 0.53, "isotope": "61Ni", "quadrupole_coupling_size_MHz": 2.07, "highest_NQR_line_MHz": 1.08}, "Pt": {"Vzz_1e21_V_per_m2": null}, "O1": {"Vzz_1e21_V_per_m2": -12.8, "asymmetry": 0.33, "isotope": "17O", "quadrupole_coupling_size_MHz": 7.95, "highest_NQR_line_MHz": 2.34}, "O2": {"Vzz_1e21_V_per_m2": -13.2, "asymmetry": 0.36, "isotope": "17O", "quadrupole_coupling_size_MHz": 8.15, "highest_NQR_line_MHz": 2.39}, "O3": {"Vzz_1e21_V_per_m2": -13.2, "asymmetry": 0.33, "isotope": "17O", "quadrupole_coupling_size_MHz": 8.18, "highest_NQR_line_MHz": 2.4}}}, "structure": {"cell": {"a": 5.012, "b": 8.697, "c": 4.994, "beta": 109.46}, "sites": [["Li", "2a", 0, 0, 0], ["Li", "2a", 0, 0.3281, 0], ["Li", "2a", 0, 0.6487, 0], ["Li", "2b", 0, 0.1609, 0.5], ["Ni", "2b", 0, 0.4935, 0.5], ["Pt", "2b", 0, 0.8268, 0.5], ["O", "4c", 0.2255, 0.6512, 0.7294], ["O", "4c", 0.237, 0.4898, 0.2749], ["O", "4c", 0.2631, 0.8404, 0.2716]], "relaxed_in": "r²SCAN+U (U = 2.4 eV on Ni)", "starting_structure": "a calculated one from the Open Quantum Materials Database"}, "ground_state": {"method": "r²SCAN+U", "program": "our DFT code", "energy_above_hull_meV_per_atom": 0, "magnetic_order": "none"}, "notes_on_the_results": {"notes": ["In 10²¹ V/m², Vzz comes out as +2.4 (asymmetry 0.34) at Pt. That isn't given as a value, since it's what is left of large parts that cancel, on which our codes have disagreed."]}, "run_times": {"this_property": ["Our DFT code, r²SCAN+U single point with electric field gradients (12 atoms, 448 k-points): 33 s on 4 vCPUs (AMD EPYC)."]}}